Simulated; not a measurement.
{"molecule": "GeHCl2", "what": "The cross section and rate for the ionisation of dichlorogermyl radical by electrons, with its polarisability, in the gas", "formula": "HCl2Ge", "about": "Each species is calculated as one molecule in vacuum, in its lowest form found. Molecules are chosen to fill series, and some have never been made.", "series": ["The ions of MHCl2, in the gas", "The ions of GeCl2X, in the gas", "The ions of GeHX2, in the gas", "The ions of GeHₙCl2, in the gas", "The ions of GeH₃₋ₙClₙ, in the gas", "The ions of GeHClₙ, in the gas"], "method": {"structure": "The lowest form found of the neutral, a doublet, from starts that the learned potential OrbMol-v2 proposed. It was relaxed in ωB97X-D3(BJ), in PySCF.", "cross_section": "The binary-encounter-Bethe (BEB) model of Kim and Rudd (Phys. Rev. A 50, 3954), a formula with no fitted constant, on the binding and kinetic energies of Hartree–Fock orbitals from PySCF 2.15.1. Those are in def2-TZVP. The level with the largest share (94%) of the orbital that ωB97X-D3(BJ)'s ion lacks is moved to ωB97M-V's vertical ionisation energy, as is any that lies above that, and the others keep Hartree–Fock's energies, which are often too deep. The rates depend strongly on those levels, so they're rougher than the peak. It's the total over all the ions that a collision gives, but leaves out excitation followed by autoionisation. Orbitals of like energies are listed together. Atoms beyond Ne have that basis uncontracted, and SBKJC core potentials, after Huo and Kim (Chem. Phys. Lett. 319, 576). Ionisation from those cores is left out.", "on_G₀W₀'s_levels": "The same sum, on ωB97X-D3(BJ)'s orbitals in that basis, with their binding energies from PySCF's G₀W₀ (density-fitted, by analytic continuation), and with no level moved. Each estimates a band of the photoelectron spectrum, without spin–orbit coupling, though beyond about 20 eV a real band often breaks up into satellites. Levels that DFT puts deeper than 40 eV only keep DFT's energies, and are marked so. A level's make-up is Löwdin's, in the free atoms' orbitals. Each spin has levels of its own, which only roughly stand for the ion's multiplets.", "dipole_and_polarisability": "ωB97M-V without its VV10 term, in PySCF, with all electrons in x2c-TZVPPall and diffuse functions. The polarisability is the electronic part alone, from the dipole in small static fields."}, "checks_against_measurements": ["On 13 measured peak cross sections of main-group molecules (etchants, CO2 and halides of Si, Ga, Ge and Sn), BEB on Hartree–Fock's levels is off by a mean of 1.54 Å² (20.6%), and it misses the limits that were set beforehand (20% in values, 50% in their differences, and 85% of those with the right sign). Its mean signed error is -9.8%, and its largest is 3.71 Å². Its differences between related molecules are 38% off, and 10 of the 11 that are clearly not zero have the right sign. On those 13, BEB on G₀W₀'s levels is off by 22.7%, and misses the limits too. On 7 more (alcohols, oxides of nitrogen and C2H2), which are too few to judge, the two are off by 12.5% and 20.6%, or 16.1% and 19.5% with a rough value for SiMe4.", "The rates, and the cross sections away from the peak, aren't checked.", "On 240 measured photoelectron bands up to 20 eV, of 50 small closed-shell molecules with no metal (matched in order), G₀W₀ is off by a mean of 0.24 eV (1.6%) and at most 1.0 eV, which passes the limit of 3% that was set beforehand. On 58 measured first bands of closed shells, many with heavy atoms, G₀W₀ is off by a mean of 0.15 eV (1.3%) and at most 0.5 eV, which passes the limit of 3% that was set beforehand. Radicals' aren't checked.", "On 16 measured polarisabilities (of hydrides, halides, three metallocenes and OsO4), ωB97M-V is off by a mean of 0.31 Å³ (3.6%), which passes the limit of 6% that was set beforehand, as do its trends. It had no case like this one, so this counts as unchecked."], "vertical_ionisation_energy_eV": {"ωB97M-V": 9.27, "PBE0-D3(BJ)": 9.27, "r²SCAN-D4": 9.28, "B2GP-PLYP-D3(BJ)": 9.24, "CCSD(T)": 9.24}, "Hartree–Fock_orbitals_[binding_eV,kinetic_eV,electrons]": [[10.1, 18.3, 1, "moved to the ionisation energy"], [12.6, 23.3, 4], [12.9, 22.8, 2], [13.3, 20.8, 1], [13.9, 19.7, 1], [14.4, 21.7, 1], [14.5, 17.7, 1], [14.8, 21.8, 1], [15.1, 17.2, 1], [19.0, 13.8, 1], [20.2, 12.9, 1], [29.5, 14.7, 2], [30.2, 13.1, 2]], "BEB_cross_section_Å²": {"10 eV": 0.0787, "12 eV": 0.297, "15 eV": 1.35, "20 eV": 3.85, "30 eV": 7.08, "50 eV": 9.46, "70 eV": 9.76, "100 eV": 9.25, "200 eV": 7.02, "500 eV": 3.97, "1000 eV": 2.36}, "its_peak": {"eV": 66, "Å²": 9.77}, "BEB_rate_coefficient_for_Maxwellian_electrons_m³_per_s": {"kT = 2 eV": {"value": 2.3e-16, "with_the_methods'_highest_and_lowest_ionisation_energies": [2.2e-16, 2.3e-16]}, "kT = 3 eV": {"value": 1.9e-15, "with_the_methods'_highest_and_lowest_ionisation_energies": [1.9e-15, 2e-15]}, "kT = 5 eV": {"value": 1.3e-14, "with_the_methods'_highest_and_lowest_ionisation_energies": [1.3e-14, 1.3e-14]}, "kT = 10 eV": {"value": 7e-14, "with_the_methods'_highest_and_lowest_ionisation_energies": [7e-14, 7.1e-14]}}, "on_G₀W₀'s_levels": {"G₀W₀_levels_[binding_eV,kinetic_eV,electrons,make-up]": [[9.5, 18.6, 1, "40% Ge 4p, 32% Cl 3p"], [11.9, 23.6, 4, "95% Cl 3p"], [12.2, 23.1, 2, "93% Cl 3p"], [12.7, 20.5, 1, "87% Cl 3p"], [13.1, 19.6, 1, "80% Cl 3p"], [13.7, 21.8, 1, "81% Cl 3p"], [13.8, 17.5, 1, "51% Cl 3p, 27% Ge 4p"], [14.0, 21.9, 1, "81% Cl 3p"], [14.2, 17.3, 1, "45% Cl 3p, 28% Ge 4p"], [17.8, 13.7, 1, "40% Ge 4s, 29% Cl 3p"], [18.5, 13.2, 1, "45% Ge 4s, 24% Cl 3p"], [25.1, 14.9, 2, "88% Cl 3s"], [25.7, 13.0, 2, "80% Cl 3s"]], "BEB_cross_section_Å²": {"10 eV": 0.0511, "12 eV": 0.268, "15 eV": 1.77, "20 eV": 4.53, "30 eV": 8.05, "50 eV": 10.5, "70 eV": 10.8, "100 eV": 10.1, "200 eV": 7.6, "500 eV": 4.27, "1000 eV": 2.54}, "its_peak": {"eV": 64, "Å²": 10.8}, "BEB_rate_coefficient_for_Maxwellian_electrons_m³_per_s": {"kT = 2 eV": 2.6e-16, "kT = 3 eV": 2.3e-15, "kT = 5 eV": 1.6e-14, "kT = 10 eV": 8e-14}, "agreement": "Its first level, at 9.49 eV, is 2% above ωB97M-V's vertical ionisation energy. Its peak is 10% above that on Hartree–Fock's levels, and its rate at kT = 3 eV is 18% above theirs."}, "in_ωB97M-V": {"dipole_moment_D": 1.86, "mean_polarisability_Å³": 9.16}, "atoms_in_ωB97X-D3(BJ)_Å": "Ge 0.000 0.000 0.000; H 1.156 -0.806 -0.640; Cl 0.639 2.041 0.144; Cl -0.286 -0.734 1.994", "run_times": ["ωB97X-D3(BJ) relaxations of a neutral species, with its vibrations, and its single points in four functionals and with spin–orbit coupling, and its ions at that structure, its Hartree–Fock orbitals and its dipole in small fields, in PySCF (4 atoms): 185 s on 4 vCPUs (AMD EPYC).", "ωB97X-D3(BJ) single points of a neutral and its cation, with the neutral's Hartree–Fock orbitals and G0W0 levels, in PySCF (4 atoms): 57 s on 4 vCPUs (Intel Xeon)."]}